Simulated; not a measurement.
{"formula": "NiTiO3", "space_group": "R-3", "property": "relaxed structure and ground state", "method": {"name": "LDA", "program": "dft", "in_general": "The crystal is relaxed with density functional theory in a plane-wave PAW code, using LDA, the local density approximation, with spin. DFT starts from a learned potential's guess (PET-MAD or PET-OMat) where that lies near the starting structure, and from the starting structure too where the guess goes far. A few collinear magnetic orders are tried wherever a moment survives, and the relaxation keeps the starting symmetry unless such an order lowers it. All this is at 0 K, for perfectly ordered crystals, without zero-point energy, spin–orbit coupling, a Hubbard U or long-range dispersion forces.", "caveats": ["Its PAW files were made for PBE, and in tests two programs' LDA formation energies typically differed by 0.01 eV per atom, and by 0.02 in oxides."]}, "structure": {"cell": {"a": 4.947, "c": 13.335}, "sites": [["Ni", "6c", 0, 0, 0.1521], ["Ti", "6c", 0, 0, 0.3551], ["O", "18f", 0.0074, 0.6954, 0.2514]], "relaxed_in": "LDA", "starting_structure": "a measured one from the Crystallography Open Database", "before_relaxation": {"space_group": "R-3", "cell": {"a": 5.032, "c": 13.792}, "sites": [["Ni", "6c", 0, 0, 0.1494], ["Ti", "6c", 0, 0, 0.3555], ["O", "18f", 0.0178, 0.7027, 0.2545]]}}, "values": {"volume_Å3_per_atom": 9.42, "density_g_per_cm3": 5.45, "formation_energy_eV_per_atom": -2.349, "band_gap_eV": 0.75, "least_direct_gap_eV": 0.84, "magnetic_order": "antiferromagnetic", "net_spin_moment_μB_per_formula_unit": 0.0, "largest_atomic_spin_moment_μB": 1.36}, "measured": ["Measured at an unlisted temperature: a = 5.032 Å and c = 13.792 Å (Liferovich and Mitchell, Physics and Chemistry of Minerals, 2005; COD 9007389). The relaxed volume is 6.5% smaller. In the measured cell, the relaxed fractional coordinates put every atom within 0.07 Å of its measured place."], "notes_on_the_results": {"notes": ["Relaxed NiTiO₃: space group R-3, 10 atoms in the primitive cell, 9.42 Å³ per atom, 5.45 g/cm³", "Neighbours: Ni has 6 O (3 at 1.98 and 3 at 2.02 Å) [NiO₆ octahedron, angles 82 to 99°]. Ti has 6 O (3 at 1.87 and 3 at 2.06 Å) [TiO₆ octahedron, uneven bonds, angles 80 to 103°]. O has 2 Ti at 1.87 and 2.06 Å and 2 Ni at 1.98 and 2.02 Å. The shortest Ni–Ti distance is 2.71 Å, Ni–Ni 2.88 Å and Ti–Ti 2.91 Å.", "Formation energy: −2.349 eV per atom, from ferromagnetic fcc Ni (space group Fm-3m), ω-Ti (space group P6/mmm; LDA puts this form 24 meV per atom lower than hcp Ti) and O₂ molecules.", "Magnetism: antiferromagnetic, with no net moment. Spins are parallel out to 2.88 Å, and opposed in all of the Ni–Ni pairs at 4.06 Å and in none at 4.95 Å. The spins form alternating (001) layers, 4.4 Å apart. The moments within atomic spheres, whose radii are about 0.4 of each atom's shortest bond and so grow with it, are Ni ±1.36, Ti ±0.07, O ±0.10 μB.", "This is the lowest state found from nine collinear starts. On the structure relaxed from parallel spins, rougher runs with fewer k-points give the states these energies in meV per Ni, by the share of Ni–Ni pairs that are opposed: this order (none at 2.89 Å and all at 4.06 Å), −29; all at 2.89 Å and none at 4.06 Å, −21; all at 2.89 Å and all at 4.06 Å, −19.9; 2/3 at 2.89 Å and none at 4.06 Å, −19.0; parallel, 0. With each relaxed and with the full k-points, this state lies 30 meV per Ni below parallel spins. The list leaves out further states, from −15.7 up.", "Band gap (LDA): 0.75 eV, indirect. The least direct gap is 0.84 eV. That is in the zone of the magnetic cell, which is twice as large as the crystal's primitive cell and folds its bands."]}, "run_times": {"this_calculation": ["LDA single point, 13 runs: from 4 s (10 atoms, 5×5×5 k-mesh, light settings) to 54 s (10 atoms, 432 k-points, spin-polarised) on 4 vCPUs (Intel Xeon), summing to 6.0 min.", "LDA single point (20 atoms, 242 k-points, spin-polarised): 28 s on 16 vCPUs (Intel Xeon).", "LDA relaxation, 2 runs (spin-polarised): 18 s (10 atoms, 6×6×6 k-mesh, 8 steps) and 19 s (20 atoms, 108 k-points, 6 steps) on 16 vCPUs (Intel Xeon).", "LDA single point with band energies, 2 runs (20 atoms, 242 k-points, spin-polarised): 25 s (bands at 143 k-points) and 45 s (bands at 69 k-points) on 16 vCPUs (Intel Xeon).", "Together these used 60 vCPU-minutes."]}}